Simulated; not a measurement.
{"formula": "Pd3AuB", "space_group": "C2/m", "property": "Mössbauer parameters", "of": {"nucleus": "197Au"}, "method": {"name": "r²SCAN", "program": "dft", "known_error": "Those of linear gold(I) were 11 to 38% too small, and those of square-planar gold(III) up to 1.9 mm/s off, most of all where the measured one is near zero."}, "notes": ["Spin–orbit coupling is left out, which can move the gradients at and beside Au. In our tests it moved some heavy elements' by next to nothing, and Bi's in Bi₂Se₃ by over half."], "structure": {"cell": {"a": 9.714, "b": 5.654, "c": 5.466, "beta": 108.09}, "sites": [["Pd", "4i", 0.0478, 0, 0.2657], ["Pd", "8j", 0.2016, 0.2501, 0.7324], ["Au", "4i", 0.4495, 0, 0.7285], ["B", "4i", 0.168, 0, 0.9986]], "relaxed_in": "r²SCAN", "starting_structure": "a calculated one from the Open Quantum Materials Database"}, "values": {"sites": {"Au": {"isomer_shift_mm_per_s": null, "quadrupole_splitting_mm_per_s": 0.77, "Vzz_1e21_V_per_m2": 7.23, "asymmetry": 0.0, "Vzz_axis": "towards a neighbouring Au"}}}, "ground_state": {"method": "r²SCAN", "program": "dft", "energy_above_hull_meV_per_atom": 32, "magnetic_order": "none"}, "notes_on_the_results": {"notes": ["The parameters are for atoms at rest. Velocities are for the γ ray of 77.3 keV. The splitting has the sign of eQVzz, for the ground level's tabulated quadrupole moment Q of +547 mb (Stone, IAEA, INDC(NDS)-0833, 2021).", "At Au the isomer shift comes out as +0.48 mm/s.", "By Löwdin's projections in the DFT code, Au's d orbitals hold 9.75 electrons, and dxy + dx²−y² − (dxz + dyz)/2 − dz² is −0.01, with z along the axis of Vzz. These counts move charge from anions to cations, so they compare only between sites with like neighbours, and to about 0.03 electron. A positive imbalance makes Vzz more positive, but uneven p orbitals, which aren't counted, often outweigh it.", "The isomer shift is against a source in Pt, from the density at the nucleus by a straight line that is fitted to the measured shifts of 12 sites. It misses those by nearly a fifth of their range, so the shift isn't given as a value."]}, "run_times": {"this_property": ["r²SCAN single point with electric field gradients (10 atoms, 2,835 k-points): 44 s on 16 vCPUs (Intel Xeon).", "r²SCAN single point with electric field gradients on a coarser k-mesh as a check (10 atoms, 1,404 k-points): 98 s on 4 vCPUs (Intel Xeon).", "r²SCAN single point (10 atoms, 675 k-points): 24 s on 16 vCPUs (AMD EPYC).", "Together these used 25 vCPU-minutes."]}}